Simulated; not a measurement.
{"material": "TiNi₃ on Ga₂AsSb(001)", "family": "metallic compounds on III–V and II–VI semiconductors", "design": {"semiconductor": "Ga2AsSb", "face": "(001)", "contact": "TiNi3"}, "name": "TiNi₃ on Ga₂AsSb(001)", "semiconductor": "Ga2AsSb", "semiconductor_face": "(001)", "contact": "TiNi3", "contact_structure": "relaxed from COD 1010452", "contact_space_group": "P6_3/mmc", "spin": "none, so any magnetic order is left out", "terminating_element": null, "segregated_element": null, "method": "Periodic cells of alternating semiconductor and contact, each with two interfaces and its own orientation of the contact, which takes the strain. The learned potential PET-MAD chose each cell's endings and arrangement. Our DFT code then relaxed all but the semiconductor's middle in r²SCAN (PAW, 480 eV). A barrier joins r²SCAN's Fermi level to the bulk's HSE06 band edges through the electrostatic potential in that middle, with spin–orbit coupling in the valence edge. It and the interface energy are means of the cell's two interfaces. The interface energy is against the bulk semiconductor and the strained contact, whose strain energy is the learned potential's, at the chemical potentials given, which are in the middle of any range that is left free, and against the pure element for any added atoms. That with no reservoir has each cell at the potentials that favour it least, of those that the two crystals allow with the difference between the two mixed elements held as given. A relaxation has settled once its forces are under 0.12 eV/Å and the next step promises under 0.03 eV, or once they are under 0.35 eV/Å and two steps have gained under 0.03 eV.", "check_against_measurements": {"summary": "This method failed its comparison with measurements on such contacts. Against 47 published barriers of cleanly laid contacts on III–V crystals, nearly all pure metals and two on an antimony-covered face, it was 0.30 eV off (root mean square), and 0.19 eV too low on average. The difference between two contacts on one crystal was 0.22 eV off, which is worse than the 0.17 eV of predicting none, though the difference between two semiconductors under one metal did beat that. These compounds, the ordered alloys and interface energies are unchecked. So these values are this method's, and aren't known to be a real contact's.", "properties": {}}, "notes": ["with one cell, the barrier is that of the arrangement found, and another search could give a different one", "arsenic's chemical potential is against its layers as r²SCAN relaxed them, which lie much further apart than in grey arsenic", "every interface is clean and at 0 K; the search lets the outer 3 to 4 Å of each crystal mix, which for a reactive metal can take up most or all of the contact, as that may be only 11 Å thick", "the search is short and can miss the lowest arrangement, and the barriers have no image lowering or band bending", "the k-mesh is shifted to leave out the zone's centre, so states at a band's very edge aren't sampled; a negative barrier means that the Fermi level lies in the band, and its size is rough", "VASP supplied the band edges' small steps from the k-mesh to the true extrema, and the spin–orbit shift", "the two mixed elements' chemical potentials differ as the energies of formation of GaAs and GaSb do, or as nearly as the contact allows", "Ga₂AsSb is an ordered crystal, which stands for the alloy with equal parts", "a parent compound's calculated gap is 0.2 to 0.4 eV too narrow, so this crystal's is probably narrower than the real alloy's"], "caution": "Some of these results are doubtful; see the notes after them.", "electron_barrier_eV": 0.1, "hole_barrier_eV": 0.31, "hse06_band_gap_eV": 0.41, "interface_energy_J_per_m2": 1.16, "interface_energy_with_no_reservoir_J_per_m2": 1.19, "values_are": "means over the cells", "cells_without_a_result": 0, "barrier_standard_error_eV": 0.14, "barrier_standard_error_is": "from the 0.14 eV by which such a contact's cells usually scatter", "chemical_potentials_against_the_elements_eV": {"Ga": -0.2, "As": -0.63, "Sb": -0.2, "Ti": -0.94, "Ni": -0.31}, "cells": [{"contact_face": "(0001)", "contact_strains_percent": [-0.8, -4.6], "area_angstrom2": 104.6, "formula": "As27Ga55Ni105Sb30Ti35", "electron_barrier_eV": 0.1, "hole_barrier_eV": 0.31, "interface_energy_J_per_m2": 1.16, "k_mesh": [4, 2, 1], "largest_force_eV_per_angstrom": 0.109, "relaxation_settled": true, "thickest_mixed_layer_angstrom": 0.0, "contact_atoms": 140, "contact_atoms_over_3.6_angstrom_from_the_semiconductors": 100, "structure_from_the_learned_potential": {"lattice_angstrom": [[-8.351, 0.0, 0.0], [-4.176, -12.527, 0.0], [5.301, 4.131, 42.183]], "species": ["Ti", "Ti", "Ti", "Ti", "Ti", "Ni", "Ni", "Ni", "Ni", "Ni", "Ni", "Ni", "Ni", "Ni", "Ni", "Ni", "Ni", "Ni", "Ni", "Ni", "Ni", "Ni", "Ni", "Ni", "Ni", "Ni", "Ni", "Ni", "Ni", "Ni", "Ni", "Ni", "Ni", "Ni", "Ni", "Ti", "Ti", "Ti", "Ti", "Ti", "As", "As", "As", "Ga", "Ga", "Ga", "Ga", "Ga", "Ga", "Sb", "Sb", "Sb", "Sb", "Sb", "Sb", "Ga", "Ga", "Ga", "Ga", "Ga", "Ga", "As", "As", "As", "As", "As", "As", "Ga", "Ga", "Ga", "Ga", "Ga", "Ga", "Sb", "Sb", "Sb", "Sb", "Sb", "Sb", "Ga", "Ga", "Ga", "Ga", "Ga", "Ga", "As", "As", "As", "As", "As", "As", "Ga", "Ga", "Ga", "Ga", "Ga", "Ga", "Sb", "Sb", "Sb", "Sb", "Sb", "Sb", "Ga", "Ga", "Ga", "Ga", "Ga", "Ga", "As", "As", "As", "As", "As", "As", "Ga", "Ga", "Ga", "Ga", "Ga", "Ga", "Sb", "Sb", "Sb", "Sb", "Sb", "Sb", "Ga", "Ga", "Ga", "Ga", "Ga", "Ga", "As", "As", "As", "As", "As", "As", "Ga", "Ga", "Ga", "Ga", "Ga", "Ga", "Sb", "Sb", "Ga", "Sb", "Sb", "Sb", "Sb", "Ti", "Ti", "Ti", "Ti", "Ti", "Ni", "Ni", "Ni", "Ni", "Ni", "Ni", "Ni", "Ni", "Ni", "Ni", "Ni", "Ni", "Ni", "Ni", "Ni", "Ni", "Ni", "Ni", "Ni", "Ni", "Ni", "Ni", "Ni", "Ni", "Ni", "Ni", "Ni", "Ni", "Ni", "Ni", "Ti", "Ti", "Ti", "Ti", "Ti", "Ni", "Ni", "Ni", "Ni", "Ni", "Ni", "Ni", "Ni", "Ni", "Ni", "Ni", "Ni", "Ni", "Ni", "Ni", "Ti", "Ti", "Ti", "Ti", "Ti", "Ti", "Ti", "Ti", "Ti", "Ti", "Ni", "Ni", "Ni", "Ni", "Ni", "Ni", "Ni", "Ni", "Ni", "Ni", "Ni", "Ni", "Ni", "Ni", "Ni", "Ni", "Ni", "Ni", "Ni", "Ni", "Ni", "Ni", "Ni", "Ni", "Ni", "Ni", "Ni", "Ni", "Ni", "Ni", "Ti", "Ti", "Ti", "Ti", "Ti"], "cartesian_positions_angstrom": [[-9.811, -8.814, -16.182], [-5.638, -6.316, -16.188], [-1.453, -3.789, -16.149], [-5.626, -1.278, -16.127], [-5.628, -11.322, -16.126], [-9.804, -6.302, -16.088], [-5.624, -8.811, -16.082], [-7.739, -10.078, -16.058], [-3.567, -7.58, -16.075], [-7.742, -7.533, -16.06], [-5.628, -3.794, -16.03], [-3.567, -5.031, -16.052], [-9.794, -11.32, -16.005], [-3.555, -2.56, -16.008], [-3.559, -10.046, -16.024], [-1.444, -1.274, -15.981], [-7.751, -5.07, -16.002], [-7.719, -12.53, -15.98], [-7.744, -2.526, -15.969], [-7.722, -0.066, -15.971], [-6.333, -10.017, -14.096], [-10.508, -7.529, -14.119], [-2.138, -5.094, -14.095], [-6.331, -7.607, -14.093], [-8.378, -8.802, -14.079], [-6.305, -5.102, -14.072], [-10.505, -10.069, -14.043], [-2.138, -2.514, -14.019], [-6.311, -2.546, -14.023], [-4.219, -6.326, -14.041], [-4.203, -1.272, -13.989], [-4.221, -11.305, -13.976], [-10.491, -12.533, -13.952], [-2.137, -0.022, -13.922], [-8.372, -3.828, -13.894], [-4.235, -3.805, -13.787], [-4.26, -8.816, -13.789], [-8.369, -6.36, -13.556], [-8.372, -11.272, -13.595], [-8.385, -1.272, -13.572], [-9.774, -8.73, -12.267], [-1.621, -3.855, -12.207], [-6.728, -3.901, -12.128], [-5.881, -6.532, -12.09], [-5.791, -1.325, -12.028], [-5.958, -10.985, -12.027], [-2.58, -6.333, -12.036], [-10.851, -11.216, -11.937], [-2.463, -1.277, -11.909], [-8.358, -6.314, -10.52], [-8.321, -10.682, -10.454], [-8.344, -1.81, -10.447], [-4.22, -10.444, -10.129], [-4.182, -2.02, -10.078], [-4.246, -6.284, -10.059], [-8.356, -4.105, -8.938], [-8.311, -8.439, -8.898], [-0.019, 0.008, -8.562], [-8.343, -12.481, -8.538], [-4.192, -4.162, -8.55], [-4.145, -8.362, -8.524], [-10.346, -8.375, -7.325], [-2.029, -4.163, -7.349], [-6.307, -8.371, -7.319], [-6.343, -4.149, -7.34], [-10.447, -12.506, -7.226], [-6.263, -12.524, -7.198], [-10.434, -10.417, -5.889], [-10.416, -6.26, -5.937], [-6.268, -10.417, -5.884], [-6.285, -6.253, -5.935], [-6.271, -2.093, -5.902], [-2.084, -2.115, -5.896], [-8.351, -10.439, -4.326], [-8.351, -6.264, -4.326], [-4.176, -10.439, -4.326], [-4.176, -6.264, -4.326], [-4.176, -2.088, -4.326], [-8.351, -2.088, -4.326], [-8.351, -8.351, -2.748], [-8.351, -4.176, -2.748], [-4.176, -8.351, -2.748], [-4.176, -4.176, -2.748], [-8.351, -12.527, -2.748], [0.0, 0.0, -2.748], [-10.439, -8.351, -1.374], [-2.088, -4.176, -1.374], [-6.264, -8.351, -1.374], [-6.264, -4.176, -1.374], [-10.439, -12.527, -1.374], [-6.264, -12.527, -1.374], [-10.439, -10.439, 0.0], [-10.439, -6.264, 0.0], [-6.264, -10.439, 0.0], [-6.264, -6.264, 0.0], [-6.264, -2.088, 0.0], [-2.088, -2.088, 0.0], [-8.351, -10.439, 1.579], [-8.351, -6.264, 1.579], [-4.176, -10.439, 1.579], [-4.176, -6.264, 1.579], [-4.176, -2.088, 1.579], [-8.351, -2.088, 1.579], [-8.351, -8.351, 3.158], [-8.351, -4.176, 3.158], [-4.176, -8.351, 3.158], [-4.176, -4.176, 3.158], [-8.351, -12.527, 3.158], [0.0, 0.0, 3.158], [-10.439, -8.351, 4.531], [-2.088, -4.176, 4.531], [-6.264, -8.351, 4.531], [-6.264, -4.176, 4.531], [-10.439, -12.527, 4.531], [-6.264, -12.527, 4.531], [-10.442, -10.449, 5.911], [-10.44, -6.256, 5.876], [-6.269, -10.452, 5.918], [-6.252, -6.265, 5.884], [-6.266, -2.078, 5.922], [-2.109, -2.076, 5.939], [-8.349, -6.279, 7.429], [-4.164, -6.24, 7.464], [-8.361, -10.491, 7.51], [-4.174, -10.479, 7.505], [-8.352, -2.046, 7.515], [-4.204, -2.07, 7.563], [-8.339, -4.196, 8.978], [-4.102, -8.345, 8.993], [-8.325, -8.356, 8.999], [-4.212, -4.197, 9.101], [-12.503, -12.518, 9.181], [-8.418, -12.52, 9.198], [-6.202, -8.323, 10.308], [-2.029, -4.204, 10.377], [-10.388, -8.417, 10.402], [-6.36, -4.208, 10.464], [-6.284, -12.513, 10.546], [-10.476, -12.466, 10.682], [-10.399, -6.33, 11.669], [-6.37, -10.309, 11.739], [-6.38, -6.338, 11.79], [-2.148, -2.164, 11.821], [-6.365, -2.157, 11.941], [-10.227, -10.258, 12.174], [-4.151, -6.135, 13.281], [-4.174, -3.16, 13.303], [-7.904, -9.697, 13.506], [-8.469, -6.779, 13.507], [-4.316, -9.864, 13.549], [-8.508, -2.178, 13.609], [-8.681, -12.43, 13.694], [-10.105, -9.734, 15.313], [-5.906, -2.159, 15.459], [-5.902, -12.199, 15.478], [-1.72, -4.67, 15.49], [-5.9, -7.166, 15.468], [-7.999, -8.434, 15.567], [-3.803, -8.411, 15.619], [-5.924, -9.685, 15.615], [-7.98, -10.922, 15.662], [-10.072, -7.181, 15.677], [-7.962, -3.456, 15.695], [-7.983, -0.879, 15.7], [-5.872, -4.663, 15.715], [-3.78, -5.945, 15.707], [-1.719, -2.164, 15.737], [-3.81, -10.988, 15.711], [-7.951, -5.868, 15.721], [-3.778, -3.38, 15.741], [-10.11, -12.199, 15.731], [-3.778, -0.954, 15.807], [-6.6, -8.42, 17.639], [-10.768, -8.451, 17.649], [-8.695, -9.675, 17.643], [-6.584, -10.952, 17.672], [-4.516, -7.188, 17.678], [-6.586, -3.411, 17.707], [-2.409, -5.916, 17.693], [-6.585, -5.944, 17.706], [-2.407, -3.441, 17.723], [-10.761, -10.92, 17.701], [-6.585, -0.931, 17.719], [-8.687, -4.674, 17.709], [-4.511, -12.191, 17.713], [-2.396, -0.907, 17.75], [-4.518, -2.178, 17.754], [-4.511, -9.678, 17.757], [-8.675, -2.171, 17.801], [-8.69, -7.187, 17.776], [-4.51, -4.68, 17.802], [-8.682, -12.186, 17.812], [-9.388, -8.48, 19.809], [-5.208, -5.986, 19.826], [-9.381, -3.471, 19.832], [-5.208, -0.957, 19.843], [-5.211, -10.974, 19.821], [-11.413, -9.682, 19.813], [-7.236, -7.19, 19.817], [-3.054, -4.683, 19.833], [-7.229, -2.17, 19.835], [-7.228, -12.183, 19.839], [-9.384, -10.885, 19.824], [-5.216, -8.398, 19.808], [-9.385, -5.892, 19.821], [-5.21, -3.382, 19.842], [-1.026, -0.867, 19.844], [-7.279, -9.685, 19.79], [-3.096, -7.195, 19.797], [-7.27, -4.683, 19.816], [-3.092, -2.171, 19.831], [-11.446, -12.182, 19.814], [-8.685, -12.183, 21.926], [-4.511, -9.686, 21.921], [-8.684, -7.19, 21.916], [-4.509, -4.685, 21.914], [-8.686, -2.168, 21.917], [-8.684, -9.685, 21.928], [-4.51, -7.191, 21.92], [-8.684, -4.684, 21.916], [-4.509, -2.168, 21.925], [-4.511, -12.184, 21.93], [-6.595, -10.936, 21.932], [-10.769, -8.44, 21.924], [-6.593, -5.942, 21.922], [-2.417, -3.429, 21.922], [-6.596, -0.914, 21.925], [-10.77, -10.93, 21.929], [-6.595, -8.437, 21.925], [-2.419, -5.937, 21.918], [-6.594, -3.424, 21.919], [-2.418, -0.908, 21.933], [-7.975, -8.48, 24.03], [-3.809, -5.986, 24.002], [-7.984, -3.474, 23.986], [-3.805, -0.954, 24.01], [-3.804, -10.977, 24.023], [-7.98, -10.888, 24.033], [-3.798, -8.396, 24.027], [-7.978, -5.897, 24.005], [-3.807, -3.38, 23.992], [-7.984, -0.864, 24.002], [-5.956, -9.689, 24.035], [-10.131, -7.188, 24.015], [-5.963, -4.688, 23.995], [-1.791, -2.165, 24.004], [-10.136, -12.184, 24.015], [-10.087, -9.679, 24.089], [-5.914, -7.198, 24.082], [-1.749, -4.683, 24.05], [-5.918, -2.17, 24.047], [-5.925, -12.187, 24.087]]}, "structure_relaxed_in_r2scan": {"lattice_angstrom": [[-8.351, 0.0, 0.0], [-4.176, -12.527, 0.0], [5.302, 4.128, 42.16]], "species": ["Ti", "Ti", "Ti", "Ti", "Ti", "Ni", "Ni", "Ni", "Ni", "Ni", "Ni", "Ni", "Ni", "Ni", "Ni", "Ni", "Ni", "Ni", "Ni", "Ni", "Ni", "Ni", "Ni", "Ni", "Ni", "Ni", "Ni", "Ni", "Ni", "Ni", "Ni", "Ni", "Ni", "Ni", "Ni", "Ti", "Ti", "Ti", "Ti", "Ti", "As", "As", "As", "Ga", "Ga", "Ga", "Ga", "Ga", "Ga", "Sb", "Sb", "Sb", "Sb", "Sb", "Sb", "Ga", "Ga", "Ga", "Ga", "Ga", "Ga", "As", "As", "As", "As", "As", "As", "Ga", "Ga", "Ga", "Ga", "Ga", "Ga", "Sb", "Sb", "Sb", "Sb", "Sb", "Sb", "Ga", "Ga", "Ga", "Ga", "Ga", "Ga", "As", "As", "As", "As", "As", "As", "Ga", "Ga", "Ga", "Ga", "Ga", "Ga", "Sb", "Sb", "Sb", "Sb", "Sb", "Sb", "Ga", "Ga", "Ga", "Ga", "Ga", "Ga", "As", "As", "As", "As", "As", "As", "Ga", "Ga", "Ga", "Ga", "Ga", "Ga", "Sb", "Sb", "Sb", "Sb", "Sb", "Sb", "Ga", "Ga", "Ga", "Ga", "Ga", "Ga", "As", "As", "As", "As", "As", "As", "Ga", "Ga", "Ga", "Ga", "Ga", "Ga", "Sb", "Sb", "Ga", "Sb", "Sb", "Sb", "Sb", "Ti", "Ti", "Ti", "Ti", "Ti", "Ni", "Ni", "Ni", "Ni", "Ni", "Ni", "Ni", "Ni", "Ni", "Ni", "Ni", "Ni", "Ni", "Ni", "Ni", "Ni", "Ni", "Ni", "Ni", "Ni", "Ni", "Ni", "Ni", "Ni", "Ni", "Ni", "Ni", "Ni", "Ni", "Ni", "Ti", "Ti", "Ti", "Ti", "Ti", "Ni", "Ni", "Ni", "Ni", "Ni", "Ni", "Ni", "Ni", "Ni", "Ni", "Ni", "Ni", "Ni", "Ni", "Ni", "Ti", "Ti", "Ti", "Ti", "Ti", "Ti", "Ti", "Ti", "Ti", "Ti", "Ni", "Ni", "Ni", "Ni", "Ni", "Ni", "Ni", "Ni", "Ni", "Ni", "Ni", "Ni", "Ni", "Ni", "Ni", "Ni", "Ni", "Ni", "Ni", "Ni", "Ni", "Ni", "Ni", "Ni", "Ni", "Ni", "Ni", "Ni", "Ni", "Ni", "Ti", "Ti", "Ti", "Ti", "Ti"], "cartesian_positions_angstrom": [[-9.811, -8.813, -16.172], [-5.643, -6.308, -16.16], [-1.451, -3.784, -16.137], [-5.628, -1.275, -16.093], [-5.624, -11.318, -16.101], [-9.811, -6.299, -16.09], [-5.627, -8.81, -16.088], [-7.74, -10.078, -16.055], [-3.572, -7.572, -16.083], [-7.75, -7.526, -16.058], [-5.634, -3.793, -16.027], [-3.571, -5.031, -16.061], [-9.796, -11.317, -16.009], [-3.558, -2.551, -16.019], [-3.562, -10.046, -16.033], [-1.447, -1.27, -15.989], [-7.755, -5.066, -15.986], [-7.724, -12.527, -15.982], [-7.744, -2.521, -15.958], [-7.728, -0.059, -15.978], [-6.334, -10.012, -14.095], [-10.509, -7.53, -14.127], [-2.141, -5.092, -14.103], [-6.334, -7.604, -14.098], [-8.385, -8.8, -14.068], [-6.296, -5.097, -14.047], [-10.506, -10.068, -14.042], [-2.14, -2.503, -14.024], [-6.306, -2.565, -13.999], [-4.213, -6.329, -14.04], [-4.204, -1.264, -13.973], [-4.22, -11.299, -13.972], [-10.494, -12.535, -13.952], [-2.134, -0.009, -13.92], [-8.382, -3.827, -13.871], [-4.223, -3.801, -13.879], [-4.256, -8.81, -13.864], [-8.372, -6.366, -13.558], [-8.38, -11.273, -13.649], [-8.384, -1.27, -13.636], [-9.804, -8.727, -12.258], [-1.635, -3.844, -12.202], [-6.773, -3.905, -12.097], [-5.914, -6.554, -12.09], [-5.862, -1.334, -12.001], [-5.978, -10.969, -12.025], [-2.528, -6.322, -12.034], [-10.744, -11.229, -11.91], [-2.391, -1.266, -11.9], [-8.346, -6.311, -10.523], [-8.285, -10.676, -10.438], [-8.323, -1.819, -10.409], [-4.191, -10.484, -10.165], [-4.171, -2.01, -10.111], [-4.24, -6.296, -10.101], [-8.362, -4.102, -8.922], [-8.303, -8.437, -8.895], [-0.02, 0.011, -8.537], [-8.347, -12.493, -8.536], [-4.206, -4.158, -8.587], [-4.146, -8.389, -8.562], [-10.349, -8.378, -7.335], [-2.045, -4.172, -7.35], [-6.297, -8.376, -7.319], [-6.341, -4.155, -7.334], [-10.446, -12.504, -7.214], [-6.269, -12.531, -7.19], [-10.434, -10.413, -5.89], [-10.423, -6.263, -5.944], [-6.267, -10.421, -5.885], [-6.279, -6.257, -5.938], [-6.269, -2.097, -5.903], [-2.086, -2.126, -5.897], [-8.351, -10.439, -4.326], [-8.351, -6.264, -4.326], [-4.176, -10.439, -4.326], [-4.176, -6.264, -4.326], [-4.176, -2.088, -4.326], [-8.351, -2.088, -4.326], [-8.351, -8.351, -2.748], [-8.351, -4.176, -2.748], [-4.176, -8.351, -2.748], [-4.176, -4.176, -2.748], [-8.351, -12.527, -2.748], [0.0, 0.0, -2.748], [-10.439, -8.351, -1.374], [-2.088, -4.176, -1.374], [-6.264, -8.351, -1.374], [-6.264, -4.176, -1.374], [-10.439, -12.527, -1.374], [-6.264, -12.527, -1.374], [-10.439, -10.439, 0.0], [-10.439, -6.264, 0.0], [-6.264, -10.439, 0.0], [-6.264, -6.264, 0.0], [-6.264, -2.088, 0.0], [-2.088, -2.088, 0.0], [-8.351, -10.439, 1.579], [-8.351, -6.264, 1.579], [-4.176, -10.439, 1.579], [-4.176, -6.264, 1.579], [-4.176, -2.088, 1.579], [-8.351, -2.088, 1.579], [-8.351, -8.351, 3.158], [-8.351, -4.176, 3.158], [-4.176, -8.351, 3.158], [-4.176, -4.176, 3.158], [-8.351, -12.527, 3.158], [0.0, 0.0, 3.158], [-10.439, -8.351, 4.531], [-2.088, -4.176, 4.531], [-6.264, -8.351, 4.531], [-6.264, -4.176, 4.531], [-10.439, -12.527, 4.531], [-6.264, -12.527, 4.531], [-10.434, -10.449, 5.915], [-10.435, -6.256, 5.879], [-6.262, -10.453, 5.922], [-6.245, -6.268, 5.889], [-6.259, -2.082, 5.926], [-2.103, -2.079, 5.946], [-8.343, -6.285, 7.427], [-4.154, -6.243, 7.46], [-8.352, -10.493, 7.509], [-4.165, -10.485, 7.499], [-8.343, -2.044, 7.513], [-4.197, -2.073, 7.566], [-8.328, -4.198, 8.976], [-4.089, -8.349, 8.988], [-8.319, -8.36, 9.009], [-4.199, -4.205, 9.111], [-12.491, -12.52, 9.186], [-8.409, -12.523, 9.207], [-6.185, -8.323, 10.295], [-2.014, -4.214, 10.372], [-10.386, -8.424, 10.405], [-6.347, -4.229, 10.472], [-6.265, -12.505, 10.533], [-10.463, -12.462, 10.687], [-10.39, -6.332, 11.686], [-6.347, -10.301, 11.761], [-6.362, -6.367, 11.814], [-2.126, -2.158, 11.81], [-6.366, -2.165, 11.946], [-10.234, -10.245, 12.2], [-4.133, -6.028, 13.277], [-4.147, -3.107, 13.301], [-7.886, -9.682, 13.508], [-8.449, -6.811, 13.517], [-4.304, -9.867, 13.562], [-8.499, -2.206, 13.62], [-8.656, -12.375, 13.702], [-10.125, -9.728, 15.293], [-5.923, -2.155, 15.49], [-5.92, -12.183, 15.539], [-1.746, -4.674, 15.544], [-5.908, -7.167, 15.507], [-8.009, -8.423, 15.574], [-3.821, -8.414, 15.626], [-5.942, -9.683, 15.637], [-7.994, -10.913, 15.681], [-10.087, -7.188, 15.682], [-7.982, -3.46, 15.697], [-7.999, -0.883, 15.696], [-5.889, -4.667, 15.728], [-3.791, -5.959, 15.711], [-1.74, -2.16, 15.743], [-3.824, -10.986, 15.726], [-7.973, -5.866, 15.726], [-3.796, -3.377, 15.745], [-10.116, -12.194, 15.729], [-3.798, -0.96, 15.802], [-6.604, -8.419, 17.66], [-10.773, -8.455, 17.656], [-8.703, -9.675, 17.666], [-6.588, -10.947, 17.698], [-4.526, -7.188, 17.69], [-6.591, -3.41, 17.703], [-2.414, -5.916, 17.703], [-6.593, -5.944, 17.715], [-2.413, -3.435, 17.73], [-10.766, -10.918, 17.704], [-6.592, -0.934, 17.713], [-8.698, -4.674, 17.722], [-4.517, -12.194, 17.728], [-2.405, -0.908, 17.76], [-4.528, -2.174, 17.76], [-4.516, -9.676, 17.742], [-8.679, -2.174, 17.779], [-8.693, -7.188, 17.753], [-4.514, -4.68, 17.787], [-8.684, -12.182, 17.799], [-9.386, -8.476, 19.809], [-5.205, -5.981, 19.828], [-9.379, -3.466, 19.832], [-5.208, -0.952, 19.841], [-5.207, -10.974, 19.827], [-11.414, -9.682, 19.814], [-7.238, -7.188, 19.817], [-3.056, -4.681, 19.834], [-7.23, -2.169, 19.828], [-7.231, -12.183, 19.842], [-9.383, -10.886, 19.827], [-5.213, -8.396, 19.812], [-9.382, -5.892, 19.823], [-5.207, -3.384, 19.839], [-1.023, -0.87, 19.842], [-7.278, -9.685, 19.785], [-3.095, -7.195, 19.786], [-7.269, -4.68, 19.807], [-3.093, -2.166, 19.827], [-11.444, -12.18, 19.805], [-8.686, -12.184, 21.919], [-4.512, -9.684, 21.915], [-8.685, -7.188, 21.909], [-4.51, -4.682, 21.907], [-8.686, -2.169, 21.906], [-8.686, -9.683, 21.922], [-4.512, -7.189, 21.911], [-8.688, -4.684, 21.907], [-4.511, -2.167, 21.915], [-4.514, -12.183, 21.927], [-6.597, -10.933, 21.93], [-10.772, -8.438, 21.916], [-6.598, -5.939, 21.911], [-2.42, -3.426, 21.914], [-6.601, -0.913, 21.914], [-10.774, -10.929, 21.922], [-6.598, -8.435, 21.918], [-2.422, -5.938, 21.907], [-6.599, -3.424, 21.907], [-2.417, -0.907, 21.929], [-7.983, -8.477, 24.02], [-3.816, -5.985, 23.988], [-7.995, -3.471, 23.971], [-3.813, -0.952, 23.997], [-3.816, -10.976, 24.012], [-7.989, -10.885, 24.022], [-3.806, -8.395, 24.016], [-7.989, -5.895, 23.991], [-3.816, -3.38, 23.978], [-7.997, -0.867, 23.99], [-5.958, -9.687, 24.03], [-10.133, -7.186, 24.008], [-5.966, -4.686, 23.981], [-1.793, -2.166, 23.996], [-10.14, -12.184, 24.002], [-10.096, -9.676, 24.064], [-5.921, -7.196, 24.056], [-1.76, -4.678, 24.029], [-5.924, -2.168, 24.02], [-5.936, -12.187, 24.074]]}}], "notes_on_the_results": {"notes": ["at electron barriers under 0.19 eV the Fermi level is inside r²SCAN's own conduction band, whose electrons may hold the barrier up", "along (001) this ordered alloy is a stack of pure planes, and the search tried only three of each face's four endings, so which parent compound's layer meets the contact, and a surplus of up to a plane, may come from that limit or from only a slight preference"]}, "run_times": ["structure search with the learned potential PET-MAD (252 atoms): 1,679 s on 16 vCPUs (AMD EPYC).", "r²SCAN relaxation in our DFT code (252 atoms): 446 s on 60 vCPUs (Intel Xeon).", "r²SCAN single point in our DFT code (252 atoms): 2,517 s on 60 vCPUs (Intel Xeon)."]}